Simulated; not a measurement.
{"formula": "Ni2PtSi", "space_group": "Fmmm", "property": "electric field gradients and quadrupole couplings", "method": {"name": "r²SCAN", "program": "our DFT code", "known_error": "These runs use's own PAW data, which differ from the ground state's."}, "notes": ["The gradients are for atoms at rest. Vzz is the tensor's principal value of largest size. A coupling is the size of eQVzz/h, for the isotope's tabulated quadrupole moment Q (Stone, IAEA, INDC(NDS)-0833, 2021). A site's number counts its element's sites in the structure's order.", "Spin–orbit coupling is left out, which can move the gradients at and beside Pt. In our tests it moved some heavy elements' by next to nothing, and Bi's in Bi₂Se₃ by over half.", "We haven't compared a gradient at Pt with measurement, so the known error doesn't cover it."], "caution": "Some of these results are doubtful; see the notes after them.", "structure": {"cell": {"a": 7.024, "b": 7.336, "c": 7.393}, "sites": [["Ni", "8f", 0.25, 0.25, 0.25], ["Ni", "8i", 0, 0, 0.2127], ["Pt", "8g", 0.2918, 0, 0], ["Si", "8h", 0, 0.2316, 0]], "relaxed_in": "r²SCAN", "starting_structure": "a calculated one from the Alexandria database"}, "values": {"sites": {"Ni1": {"Vzz_1e21_V_per_m2": -4.22, "asymmetry": 0.28, "isotope": "61Ni", "quadrupole_coupling_size_MHz": 16.5, "highest_NQR_line_MHz": 8.38}, "Ni2": {"Vzz_1e21_V_per_m2": -5.3, "asymmetry": 0.28, "isotope": "61Ni", "quadrupole_coupling_size_MHz": 20.7, "highest_NQR_line_MHz": 10.5}, "Pt": {"Vzz_1e21_V_per_m2": -18.8, "asymmetry": 0.17, "Vzz_axis": "along c"}, "Si": {"Vzz_1e21_V_per_m2": 1.34, "asymmetry": 0.95}}}, "ground_state": {"method": "r²SCAN", "program": "our DFT code", "energy_above_hull_meV_per_atom": 51, "magnetic_order": "none"}, "notes_on_the_results": {"notes": ["By Löwdin's projections in our DFT code, Pt's d orbitals hold 8.99 electrons, and dxy + dx²−y² − (dxz + dyz)/2 − dz² is −0.11, with z along the axis of Vzz. These counts move charge from anions to cations, so they compare only between sites with like neighbours, and to about 0.03 electron. A positive imbalance makes Vzz more positive, but uneven p orbitals, which aren't counted, often outweigh it.", "The gradient at Pt is what is left of large parts that cancel.", "The gradient at Ni1 and Ni2 is less sure than the known error says. In our repeats of gradients over 0.3 × 10²¹ V/m² that passed our other checks, our DFT code's and VASP's sizes differed by over a quarter at 17 of 48 sites of Ni, against 4% of the sites of most other elements.", "At Ni1, Ni2 and Si, a coarser mesh of k-points may change the gradient by up to a quarter, or by 0.04 × 10²¹ V/m² where it is small.", "Where the asymmetry is near 1, Vzz's sign and axis say little."]}, "run_times": {"this_property": ["Our DFT code, r²SCAN single point with electric field gradients (8 atoms, 16×16×16 k-mesh): 67 s on 4 vCPUs (Intel Xeon).", "Our DFT code, r²SCAN single point with electric field gradients on a coarser k-mesh as a check (8 atoms, 2,025 k-points): 43 s on 4 vCPUs (Intel Xeon).", "Our DFT code, r²SCAN single point (8 atoms, 10×10×10 k-mesh): 31 s on 4 vCPUs (AMD EPYC).", "Together these used 9.4 vCPU-minutes."]}}